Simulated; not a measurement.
{"formula": "LuRh2", "space_group": "Fd-3m", "property": "relaxed structure and ground state", "method": {"name": "r²SCANh", "program": "dft", "in_general": "The crystal is relaxed with density functional theory in a plane-wave PAW code, using r²SCANh, a hybrid of r²SCAN with a tenth of exact exchange, with spin. DFT starts from a learned potential's guess (PET-MAD or PET-OMat) where that lies near the starting structure, and from the starting structure too where the guess goes far. A few collinear magnetic orders are tried wherever a moment survives, and the relaxation keeps the starting symmetry unless such an order lowers it. All this is at 0 K, for perfectly ordered crystals, without zero-point energy, spin–orbit coupling, a Hubbard U or long-range dispersion forces. Here r²SCAN relaxes each crystal first and searches its magnetic orders. r²SCANh then relaxes it again on a coarser k-mesh, and its energy is corrected to the usual mesh by the change that r²SCAN shows between the two. That leaves an error of about 2 meV per atom in an insulator, and up to 20 in a metal. Where both functionals give a crystal no moments and a gap of over 0.15 eV, and r²SCAN shows that the coarser mesh displaces its structure, that is corrected in the same way."}, "notes": ["r²SCANh began from r²SCAN's result, and ran on a coarser k-mesh. Its energy is corrected to the usual mesh by the change that r²SCAN shows between the two, which in a metal leaves it uncertain by 5 to 20 meV per atom."], "caution": "Some of these results are doubtful; see the notes after them.", "structure": {"origin_choice": 2, "cell": {"a": 7.398}, "sites": [["Lu", "8a", 0.125, 0.125, 0.125], ["Rh", "16d", 0.5, 0.5, 0.5]], "relaxed_in": "r²SCANh", "starting_structure": "a measured one from the Crystallography Open Database", "before_relaxation": {"space_group": "Fd-3m", "origin_choice": 2, "cell": {"a": 7.416}, "sites": [["Lu", "8a", 0.125, 0.125, 0.125], ["Rh", "16d", 0.5, 0.5, 0.5]]}}, "values": {"volume_Å3_per_atom": 16.87, "density_g_per_cm3": 12.5, "formation_energy_eV_per_atom": -0.844, "band_gap_eV": 0.0, "magnetic_order": "none"}, "measured": ["Measured at an unlisted temperature: a = 7.416 Å (Transactions of the Metallurgical Society of AIME 236, 1509, 1966; COD 1537888). The relaxed volume is 0.7% smaller."], "notes_on_the_results": {"notes": ["Relaxed LuRh₂: space group Fd-3m, 6 atoms in the primitive cell, 16.87 Å³ per atom, 12.50 g/cm³", "Neighbours: Lu has 12 Rh at 3.07 Å and 4 Lu at 3.20 Å. Rh has 6 Rh at 2.62 Å and 6 Lu at 3.07 Å [icosahedron].", "Formation energy: −0.844 eV per atom, from hcp Lu (space group P6_3/mmc, ferromagnetic in the lowest state that our search found in r²SCANh, unlike the real metal) and fcc Rh (space group Fm-3m).", "Magnetism: no moments. No lower state with moments came from a search in r²SCAN, or from a start with high spins in r²SCANh.", "A second start, with a U on the open shells, didn't converge in at least one of the states that were compared. So a lower state may have been missed, which can lie 0.2 eV per atom below this one.", "r²SCAN had relaxed the crystal to 16.99 Å³ per atom.", "Band gap (r²SCANh): none, so it is a metal."]}, "run_times": {"this_calculation": ["r²SCAN single point, 7 runs (6 atoms): from 3 s (7×7×7 k-mesh, light settings) to 12 s (1,024 k-points) on 4 vCPUs, summing to 48 s.", "r²SCAN relaxation (6 atoms, 7×7×7 k-mesh, 4 steps): 4 s on 4 vCPUs (AMD EPYC).", "r²SCANh single point, 2 runs (6 atoms, 5×5×5 k-mesh): 14 s and 33 s (spin-polarised) on 16 vCPUs (AMD EPYC).", "r²SCANh single point, with its SCF unconverged, 2 runs (6 atoms, 5×5×5 k-mesh, spin-polarised): 23 to 36 s each on 16 vCPUs (AMD EPYC).", "r²SCANh relaxation (6 atoms, 5×5×5 k-mesh, 4 steps): 41 s on 16 vCPUs (AMD EPYC).", "Together these used 43 vCPU-minutes."]}}